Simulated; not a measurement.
{"formula": "Zr2MnAl3", "space_group": "R-3m", "property": "electric field gradients and quadrupole couplings", "method": {"name": "r²SCAN", "program": "dft", "known_error": "In our tests on 74 crystals, none a known magnet or with a U, 83 quadrupole couplings lay typically 10% from the measured ones, but small ones can be far off, and in four salts with nearly degenerate d orbitals Fe's Mössbauer splittings were mostly 1.6 to 3 times too large."}, "notes": ["The gradients are for atoms at rest. Vzz is the tensor's principal value of largest size. A coupling is the size of eQVzz/h, for the isotope's tabulated quadrupole moment Q (Stone, IAEA, INDC(NDS)-0833, 2021).", "The remaining notes are on the crystal's structure and ground state.", "r²SCAN can give a metal moments that are too large, or that the real one lacks, and can choose the wrong order."], "caution": "Some of these results are doubtful; see the notes after them.", "structure": {"cell": {"a": 5.316, "c": 12.876}, "sites": [["Zr", "6c", 0, 0, 0.3732], ["Mn", "3a", 0, 0, 0], ["Al", "9d", 0.5, 0, 0.5]], "relaxed_in": "r²SCAN", "starting_structure": "a calculated one from the Alexandria database"}, "values": {"sites": {"Zr": {"Vzz_1e21_V_per_m2": 0.86, "asymmetry": 0.11, "isotope": "91Zr", "quadrupole_coupling_size_MHz": 3.66, "highest_NQR_line_MHz": 1.1}, "Mn": {"Vzz_1e21_V_per_m2": 0.77, "asymmetry": 0.5, "isotope": "55Mn", "quadrupole_coupling_size_MHz": 6.11, "highest_NQR_line_MHz": 1.75}, "Al": {"Vzz_1e21_V_per_m2": -1.76, "asymmetry": 0.32, "isotope": "27Al", "quadrupole_coupling_size_MHz": 6.23, "highest_NQR_line_MHz": 1.83}}}, "ground_state": {"method": "r²SCAN", "program": "dft", "energy_above_hull_meV_per_atom": 9, "magnetic_order": "antiferromagnetic", "kind_of_order_is_decided_in_this_method": false}, "notes_on_the_results": {"notes": ["By Löwdin's projections, Al's p orbital along the axis of Vzz holds 0.99 electrons, and the two across it 0.78 each on average. These counts move charge from anions to cations, so they compare only between sites with like neighbours, and to about 0.03 electron. In our tests such counts followed large changes of a gradient, but not always those of about 10%.", "At Zr and Mn, a coarser mesh of k-points may change the gradient by up to a quarter, or by 0.04 × 10²¹ V/m² where it is small.", "The gradients are those of the magnetic state, whose order, uneven filling of the orbitals or slight distortion can give a site a gradient or an asymmetry that the structure's symmetry forbids. Where it makes a site's atoms differ, the largest is given. Vzz runs from −1.76 to −1.23 at Al and from +0.51 to +0.86 at Zr. An NQR line leaves out the hyperfine field of that order, which would split it.", "The remaining notes are on the crystal's structure and ground state.", "The crystal lies 9 meV per atom above another structure of this formula, one from OQMD in space group P6_3/mmc.", "The magnetic order is undecided, since the lowest states are too close to rank with confidence.", "In its magnetic order, a distortion strains the crystal by up to 0.2% and shifts atoms by up to 0.02 Å, which is averaged out in the structure that is given."]}, "run_times": {"this_property": ["r²SCAN single point with electric field gradients, 2 runs (24 atoms, spin-polarised): 56 s (240 k-points) and 2.1 min (432 k-points) on 16 vCPUs (AMD EPYC).", "r²SCAN single point (24 atoms, 256 k-points, spin-polarised): 1.9 min on 16 vCPUs (AMD EPYC).", "Together these used 79 vCPU-minutes."]}}